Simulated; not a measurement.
{"formula": "Dy5NiPb3", "space_group": "P6_3/mcm", "property": "orbital make-up of the electronic states", "method": {"name": "r²SCAN, with Löwdin's projections of the states", "program": "our DFT code", "known_error": "In our tests on 61 crystals, our DFT code and VASP agreed within 0.05 eV on a centre and 1 point on a share nine times in ten, but another choice of orbitals often changes a share by 10 to 60% of itself, and typically moves a centre by 0.1 eV, or by 0.3 for an early metal's d and 0.7 for a metal's p."}, "notes": ["Our DFT code projects the states on free atoms' orbitals, made orthogonal by Löwdin's method, and our own script averages over energy, so counts and shares are approximate.", "A shell's centre is the mean energy of the middle 80% of its filled states, over all its element's atoms, and its marks are the means around their 10% and 90% points. Its count includes its share of the bonds, so a formally empty shell has one too.", "Energies are from the Fermi level, and states are counted down to −12 eV, or −17 for Dy 5d, Pb 6s and Pb 6p. A shell may have gaps between its marks, so its centre is a mean and needn't be a level. Weight in a distant band can pull a mark far out, and the centre too.", "Densities of states are of both spins, and are converged to about 5%, except beside narrow peaks and in dips. Those at the Fermi level are averaged over about 0.1 eV, so beside a steep edge they take in its tail.", "The rest of the states lies in shells that aren't named, such as most elements' outer s, or in no orbital, as between the atoms. Most metals' empty p shells aren't projected on, so their neighbours' counts and shares take in part of that weight.", "The d shell of Dy is wide enough to take in part of the neighbours' states, so its weight in the filled states and at the Fermi level can be too high.", "These states are calculated without spin–orbit coupling, which would split Pb 6p.", "The remaining notes are on the crystal's structure and ground state.", "Dy is calculated as trivalent, with its 4f electrons held in the core, so their moment and levels are left out. Its PAW file is pslibrary's, regenerated with an added f projector that was set by agreement with VASP.", "The ground state's values with spin–orbit coupling are our DFT code's without it, plus the changes that VASP finds in r²SCAN, since our DFT code can't add it with our PAW files that hold 4f electrons in the core."], "structure": {"cell": {"a": 9.091, "c": 6.708}, "sites": [["Dy", "4d", "1/3", "2/3", 0], ["Dy", "6g", 0.2368, 0, 0.25], ["Ni", "2b", 0, 0, 0], ["Pb", "6g", 0.5999, 0, 0.25]], "relaxed_in": "r²SCAN", "starting_structure": "a calculated one from the Materials Project"}, "values": {"filled_shells": {"Dy 5d": {"electrons_per_atom": 2.0, "centre_eV": -1.98, "lower_mark_eV": -5.9, "upper_mark_eV": -0.4}, "Ni 3d": {"electrons_per_atom": 8.9, "centre_eV": -2.08, "lower_mark_eV": -2.6, "upper_mark_eV": -1.2}, "Pb 6s": {"electrons_per_atom": 1.5, "centre_eV": -8.91, "lower_mark_eV": -9.6, "upper_mark_eV": -7.0}, "Pb 6p": {"electrons_per_atom": 3.1, "centre_eV": -2.14, "lower_mark_eV": -3.8, "upper_mark_eV": -0.8}}, "states_at_the_fermi_level_per_eV_per_atom": 0.75, "mean_states_per_eV_per_atom_in_ranges_from_the_fermi_level": {"−1.5 to 0 eV": 0.59, "−0.3 to 0 eV": 0.38, "0 to 0.3 eV": 0.83, "0 to 1.5 eV": 0.78}, "shares_at_the_fermi_level_percent": {"Dy 5d": 75, "Pb 6p": 10, "Ni 3d": 6, "Pb 6s": 1, "the rest": 8}, "states_at_the_fermi_level_per_eV_per_atom_of_its_element": {"Dy 5d": 1.02, "Ni 3d": 0.42, "Pb 6s": 0.017, "Pb 6p": 0.22}}, "ground_state": {"method": "r²SCAN", "program": "our DFT code", "energy_above_hull_meV_per_atom": 15, "magnetic_order_without_4f_moments": "none"}, "notes_on_the_results": {"notes": ["Within 1.5 eV of the Fermi level the density of states, per eV and atom and averaged over about 0.1 eV, is highest (1.03) at the lower end of that range. Within 1.5 eV of the Fermi level it is lowest (0.26) at −0.25 eV."]}, "run_times": {"this_property": ["Our DFT code, r²SCAN single point with density of states (18 atoms, 150 k-points, 810-point k-mesh for the density of states): 46 s on 16 vCPUs (AMD EPYC)."]}}